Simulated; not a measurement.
{"formula": "Y2MnCo", "space_group": "R3m", "property": "magnetic ground state among collinear orders", "method": {"name": "r²SCAN+rVV10", "program": "our DFT code", "known_error": "On metals of V to Ni other than oxides and halides in our tests, it told rightly whether a magnet has a net moment or is an antiferromagnet in 82 of 96, made strong magnets' net moments 14% too large on average, and gave moments to 13 of 22 that have no magnetic order. Its competing phases and elements may have used any of our builds. Put on one zero, their energies agreed within 0.13 meV per atom in nine of ten, but about one magnetic run in fifty ended in another state."}, "notes": ["The moments are spins alone, and a site's is that within a sphere whose radius is about 0.4 of its atom's shortest bond.", "A label such as Y1 counts that element's sites, in the structure's order.", "r²SCAN puts the magnetic metals Cr, Fe and Co too low in energy beside many of their compounds, so one that has been made can seem unstable, most of all where that element is among its competing phases.", "Plain r²SCAN's moments in the antiferromagnetic metals that we tested were about right where the measured ones are large, but 1 to 2 μB too high where those are about 2 μB or less. Plain r²SCAN also gives moments, small or large, to many metals that have no magnetic order."], "caution": "Some of these results are doubtful; see the notes after them.", "values": {"magnetic_order": "antiferromagnetic", "kind_of_order_is_decided_in_this_method": true, "net_moment_μB_per_formula_unit": 0.0, "site_moments_μB": {"Y1": [0.17, -0.17], "Y2": [0.09, -0.09], "Mn": [2.65, -2.65], "Co": [0.55, -0.55]}, "list_of_orders": [{"order": "the ground state's order (spins opposed in none of the Mn–Mn pairs at 3.91 Å and all at 7.29 Å)", "energy_meV_per_magnetic_atom": -2.2}, {"order": "parallel spins", "energy_meV_per_magnetic_atom": 0}, {"order": "spins opposed in 2/3 of the Mn–Mn pairs at 3.91 Å and 1/3 at 7.29 Å", "energy_meV_per_magnetic_atom": 4.8}, {"order": "spins opposed in 2/3 of the Mn–Mn pairs at 3.91 Å and 2/3 at 7.29 Å", "energy_meV_per_magnetic_atom": 9.5}]}, "structure": {"cell": {"a": 3.894, "c": 21.246}, "sites": [["Y", "3a", 0, 0, 0], ["Y", "3a", 0, 0, 0.1825], ["Mn", "3a", 0, 0, 0.4232], ["Co", "3a", 0, 0, 0.7634]], "relaxed_in": "r²SCAN+rVV10", "starting_structure": "a calculated one from the Alexandria database"}, "ground_state": {"method": "r²SCAN+rVV10", "program": "our DFT code", "energy_above_hull_meV_per_atom": 147}, "repeats": [{"of": "relaxation and ground state", "report": ["VASP relaxed Y₂MnCo again in r²SCAN+rVV10, from our DFT code's structure but with its own starting spins, with VASP's own PAW files and energies of the elements. Our DFT code's values are in brackets.", "It has space group R3m, with a = 3.899 Å (3.894 Å), c = 21.254 Å (21.246 Å), and no atom shifted by more than 0.003 Å within the cell.", "Formation energy: 0.040 eV per atom (0.035).", "Volume: 23.32 Å³ per atom (23.25).", "Gap: 0.00 eV (0.00).", "Net moment: 0.00 μB per formula unit (0.00).", "Largest site moment: 2.67 μB (2.65).", "Magnetism: antiferromagnetic, with no net moment. Spins are parallel out to 6.75 Å, and opposed in all of the Co–Mn pairs at 7.23 Å and in all at 7.30 Å. The spins form alternating (001) layers, 7.1 Å apart. The moments within atomic spheres, whose radii are about 0.4 of each atom's shortest bond and so grow with it, are Y1 ±0.17, Y2 ±0.09, Mn ±2.67, Co ±0.55 μB.", "This is the lowest state found from 16 collinear starts. On the structure relaxed from parallel spins, rougher runs with fewer k-points give the states these energies in meV per Mn or Co atom, by the share of Mn–Mn pairs that are opposed: this order (none at 3.91 Å and all at 7.29 Å), −2.8; parallel, 0; 2/3 at 3.91 Å and 1/3 at 7.29 Å, +4.3; 2/3 at 3.91 Å and 2/3 at 7.29 Å, +10.9. With each relaxed and with the full k-points, this state lies 8.5 meV per Mn or Co atom below parallel spins. The list leaves out the state without moments, which lies at +384."], "run_times": {"this_calculation": ["VASP, r²SCAN+rVV10 single point, 10 runs (light settings): from 2.3 min (4 atoms, 64 k-points, spin-polarised) to 79 min (4 atoms, 392 k-points, spin-polarised) on 4 vCPUs (AMD EPYC), summing to 3.5 h.", "VASP, r²SCAN+rVV10 single point, 11 runs (spin-polarised): from 10 min (8 atoms, 196 k-points, light settings) to 4.4 h (16 atoms, 140 k-points) on 16 vCPUs, summing to 11 h.", "The learned potential PET-OMat, finite-difference Hessian to precondition DFT's relaxation, 8 runs: from 8 s (8 atoms) to 15 s (4 atoms) on 4 vCPUs, summing to 79 s.", "VASP, r²SCAN+rVV10 relaxation, 7 runs (spin-polarised): from 15 min (4 atoms, 256 k-points, 4 steps) to 1.9 h (8 atoms, 135 k-points, 5 steps) on 16 vCPUs, summing to 4.4 h.", "VASP, r²SCAN+rVV10 relaxation (16 atoms, 70 k-points, spin-polarised, 6 steps): 4.1 h on 32 vCPUs (Intel Xeon).", "VASP, r²SCAN+rVV10 single point with band energies (8 atoms, 800 k-points, bands at 88 k-points, spin-polarised): 30 min on 16 vCPUs (AMD EPYC).", "Together these used 404 vCPU-hours."]}}], "notes_on_the_results": {"notes": ["By their coarse meshes of k-points, the list's energies can be several meV off.", "Spins are parallel out to 6.75 Å, and opposed in all of the Co–Mn pairs at 7.23 Å and in all at 7.29 Å. The spins form alternating (001) layers, 7.1 Å apart.", "This is the lowest state found from 16 collinear starts. The list's distances and energies, per Mn or Co atom, are from rougher runs with fewer k-points, on the structure relaxed from parallel spins. With the two compared states relaxed and with the full k-points, this state lies 10.2 meV per Mn or Co atom below parallel spins. The list leaves out the state without moments, which lies at +377."]}}